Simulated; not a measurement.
{"formula": "Zn2TeSe", "space_group": "P-4m2", "property": "point defect", "of": {"defect": "Se vacancy"}, "method": {"name": "r²SCAN+rVV10 supercell at one k-point, searched from several starting structures in PBEsol, corrected for its size, and set against HSE06's band edges", "program": "VASP 6.6.1, with our DFT code for the band edges and the permittivity, and pydefect 0.10.1 for the correction", "known_error": "Seven anion vacancies' levels were 0.6 eV from measured ones on average; formation energies were 0.5 eV off for Schottky and Frenkel pairs, nearly all in halides, and a like calculation of neutral oxygen vacancies was 0.8 eV off."}, "notes": ["Charges from +2 to 0 were calculated, in a supercell of 48 atoms whose images lie 11.0 Å apart. There, at one mean-value k-point, away from Γ, VASP relaxed seven defect structures with PBEsol, and then, with r²SCAN+rVV10, the best at each charge that the defect held. A relaxation stops, often at its first step in the second functional, once it is predicted to gain under 4 meV more in the first or 8 meV in the second, and that gain is counted. One that runs out of steps may have up to 50 meV left. The size correction (after Kumagai and Oba) uses a static permittivity of 9.9 to 10.1 by axis.", "The remaining notes are on the crystal's structure and ground state.", "The gap in r²SCAN+rVV10 is typically 20 to 30% too narrow, by our tests.", "With spin–orbit coupling a gap in r²SCAN+rVV10 is usually too narrow, so it needn't be nearer the real one than the gap without."], "caution": "Some of these results are doubtful; see the notes after them.", "values": {"host_band_gap_eV": 1.99, "stable_charges": null, "transition_levels": [{"charges": "+2/0", "above_valence_band_eV": 0.93, "below_conduction_band_eV": 1.06}], "formation_energy_with_fermi_level_at_valence_band_top_eV": {"+2": 0.27, "+1": 1.7, "0": 2.13}, "formation_energy_with_fermi_level_in_mid_gap_eV": 2.13, "growth_for_these_energies": {"favours_the_defect": "most", "chemical_potentials_from_elements_at_0_K_eV": {"Se": -1.66}, "in_equilibrium_with": ["the phases into which the crystal would decompose, in its place", "elemental Zn", "solid ZnTe from the Materials Project"]}, "opposite_growth": {"chemical_potentials_from_elements_at_0_K_eV": {"Se": -0.59}, "in_equilibrium_with": ["the phases into which the crystal would decompose, in its place", "elemental Te", "solid ZnSe from the Materials Project"], "adds_to_formation_energy_eV": 1.07}}, "structure": {"cell": {"a": 4.152, "c": 5.847}, "sites": [["Zn", "2g", 0, 0.5, 0.2686], ["Te", "1a", 0, 0, 0], ["Se", "1c", 0.5, 0.5, 0.5]], "relaxed_in": "r²SCAN+rVV10", "starting_structure": "an ordered model of a disordered alloy, made by putting other elements into a structure from the Materials Project or the Crystallography Open Database and relaxing it with the learned potential PET-OMat"}, "ground_state": {"method": "r²SCAN+rVV10", "program": "our DFT code", "energy_above_hull_meV_per_atom": 25, "magnetic_order": "none"}, "repeats": [{"of": "the study of a defect", "report": ["Where the record gives no value, any figure that this repeat has for it isn't a value either.", "With r²SCAN+rVV10, our DFT code recomputed the charge states that are stable or nearly so, on VASP's structures, with its own PAW files and elemental energies. The conditions of growth, the permittivity and HSE06's shift of the band edges weren't recomputed. Our DFT code's orbitals weren't examined, so VASP's runs decide which states count, and which of them move with a band edge. VASP's values are in brackets. Counting from the valence-band top, it has (+2/0) at 0.95 eV (0.93 eV). The defect's formation energy in mid-gap is 2.11 eV (2.13 eV).", "VASP finds no acceptor level, and the states that our DFT code repeated give none.", "The repeat doesn't remove any doubt that the notes give."], "run_times": {"this_calculation": ["Our DFT code, r²SCAN+rVV10 single point, 4 runs (1 k-point): from 24 s (47 atoms) to 56 s (47 atoms, spin-polarised, charged cell) on 4 vCPUs (AMD EPYC), summing to 2.2 min.", "pydefect, finite-size charge corrections, 2 runs: 2 s each on 4 vCPUs (Intel Xeon).", "Our DFT code, r²SCAN+rVV10 single point with band energies, 2 runs (4 atoms, 245 k-points): 8 s (bands at 26 k-points) and 9 s (bands at 4 k-points) on 4 vCPUs (AMD EPYC).", "Together these used 10 vCPU-minutes."]}}], "notes_on_the_results": {"notes": ["Aligned by the mean electrostatic potential, HSE06's valence-band top lies 0.27 eV below r²SCAN+rVV10's, and its conduction-band bottom 0.25 eV above r²SCAN+rVV10's, whose gap is 1.46 eV with the supercell's settings. These values leave out spin–orbit coupling, which narrows the ground state's gap by 0.23 eV. Unless it is said below, a deep level stays put while those edges move, so its depth changes by that edge's shift.", "The level (+2/0) takes more than one electron at once (negative U), and there the charge +1 lies 0.50 eV higher.", "At a charge of +2, its 4 nearest Zn (at first 2.48 Å away) move about 0.7 Å outwards. At a charge of 0, its 4 nearest Zn (at first 2.48 Å away) move by up to 0.6 Å outwards and 0.7 Å inwards.", "These energies put the crystal 25 meV per atom above its competing phases of other formulas, which is within the functional's error, so it is taken as level with them, which narrows the chemical potentials' range or fixes them.", "No run was made at a negative charge, since the search stops where PBEsol shows no level of the defect's own for more electrons, so such a state isn't ruled out.", "A separate search, for the crystal's doping limits, found this defect lower, with a formation energy at the valence-band top of 5.51 eV at a charge of −2. So which charges are stable isn't settled, nor is any level or energy that this undercuts. With the Fermi level at the conduction-band bottom, Te on Se's site and a distant vacancy of Te together cost 1.1 eV less, so there this vacancy may turn into such a pair.", "These numbers aren't settled, and are only for information. The charges that came out stable are +2 and 0.", "The remaining notes are on the crystal's structure and ground state.", "Another structure of this formula, one from Alexandria in space group I-42d, lies 11 meV per atom below the crystal."]}, "run_times": {"this_property": ["Our DFT code, r²SCAN single point, 2 runs (4 atoms): 8 s (96 k-points) and 14 s (392 k-points) on 4 vCPUs (Intel Xeon).", "Our DFT code, r²SCAN single point with band energies, 3 runs (4 atoms): from 7 s (96 k-points, bands at 3 k-points) to 19 s (96 k-points, bands at 78 k-points) on 4 vCPUs (Intel Xeon), summing to 35 s.", "Our DFT code, HSE06 single point with band energies (4 atoms, 108 k-points, bands at 1 k-point): 13 s on 16 vCPUs (AMD EPYC).", "Our DFT code, r²SCAN DFPT Γ-point phonons, permittivity and Born charges with their ground state (4 atoms, 150 k-points, 968-point k-mesh for the density and further k-points of its own for the field's response): 1.9 min on 4 vCPUs (Intel Xeon).", "pydefect, finite-size charge corrections, 6 runs: 2 to 3 s each on 4 vCPUs (AMD EPYC), summing to 15 s.", "Its runs, timed or not, include those on the perfect crystal, and any on an element, but not those behind its hull of competing phases."]}}